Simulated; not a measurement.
{"formula": "Sc2PdCuAl4", "space_group": "Amm2", "property": "optical response and colour of a metal", "method": {"name": "r²SCAN", "program": "dft", "known_error": "In our tests on 21 metals, its reflectance near 633 nm missed the measured one by 4 percentage points in the median, but by 19 to 28 in copper, TiN and AuAl₂, and in an earlier test by 38 in VN."}, "notes": ["The spectrum is that of independent particles, without local fields or spin–orbit coupling. The free electrons' damping isn't calculated, but taken as 0.1 eV. The transitions between bands are smeared by 0.1 eV, and their lifetimes, which would smooth peaks and dips, are left out.", "A reflectance is a flat surface's at normal incidence, and the colour is that of its mirror reflection in daylight. They and ε are means over polarisations. The film is free-standing and has that mean ε, and the sunlight is AM1.5G. The sphere is far smaller than the wavelength, and a value for a range is a mean over photon energy.", "The lowest plasmon is taken as the first energy at which ε₁ rises through zero with an ε₂ under 2, or under 5 if that zero is sharp. The strongest peak of energy loss can lie far higher. Over 8 eV ε₁ often grazes zero, so the plasmon can be many eV wide, and another zero could have counted. Its energy hasn't been tested against measurement."], "values": {"unscreened_plasma_energy_of_free_electrons_eV": 3.25, "least_unscreened_plasma_energy_over_polarisations_eV": 2.16, "polarisation_of_plasmon_and_onset": "along b", "lowest_plasmon_eV": 15.31, "interband_onset_eV": null, "reflectance_percent": {"450 nm": 51, "550 nm": 56, "633 nm": 58, "650 nm": 58}, "permittivity_at_633_nm": {"ε1": -2.8, "ε2": 23}, "interband_ε2": {"0.5 eV": 28, "0.75 eV": 30, "1 eV": 43, "1.25 eV": 36, "1.5 eV": 33, "2 eV": 22, "3 eV": 13, "5 eV": 13}, "plasmonic_quality_−ε1/ε2_at_633_nm": 0.12, "colour_CIELAB": {"L*": 79, "a*": 1, "b*": 5, "C*": 5}, "sunlight_absorbed_by_an_opaque_piece_percent": 43, "daylight_through_a_10_nm_film_percent": 23, "width_of_hyperbolic_range_eV": 0.0, "absorption_of_a_small_sphere_in_water_um2_per_um3": {"400 to 700 nm": 16, "700 to 1350 nm": 4.1}, "mean_interband_ε2_from_800_to_2500_nm": 34}, "structure": {"cell": {"a": 6.65, "b": 4.149, "c": 9.713}, "sites": [["Sc", "2a", 0, 0, 0], ["Sc", "2b", 0.5, 0, 0.1454], ["Pd", "2a", 0, 0, 0.2805], ["Cu", "2b", 0.5, 0, 0.8655], ["Al", "4c", 0.2034, 0, 0.7114], ["Al", "4c", 0.3035, 0, 0.4349]], "relaxed_in": "r²SCAN", "starting_structure": "a calculated one from the Open Quantum Materials Database"}, "ground_state": {"method": "r²SCAN", "program": "dft", "energy_above_hull_meV_per_atom": 0, "magnetic_order": "none"}, "notes_on_the_results": {"notes": ["The free electrons' plasma energy is 3.25 eV (2.2 along a, 3.8 along b and 3.5 along c). The plasmon is given for light polarised along b, where the crystal conducts best. That polarisation's ε₁ first rises through zero at 0.67 eV, but with an ε₂ of 24 that is too damped to count as a plasmon. The lowest zero that is sharp, or has little loss, is the plasmon at 15.31 eV.", "Up to 8 eV, the mean ε₂ of the transitions between bands has a local peak of 43 at 1.0 eV. For light polarised along b, the ε₂ of the transitions between bands is already over 1 at 0.3 eV, the lowest energy that is looked at, so no onset is given. A clear window, in which it stays under 1 just above the plasmon, is looked for only where the plasmon lies under 5 eV.", "At 633 nm, depending on the polarisation, it reflects 58% along a, 55% along b and 61% along c, a contrast of 6 points.", "The absorption of a small sphere of it in water has no strong, clear peak between 0.5 and 5 eV, but rises to 41 μm² per μm³ by 5 eV. The sphere's plasmon needs ε₁ near −3.5 and a small ε₂.", "From 2.29 eV to 5.04 eV, ε₁ is negative for one polarisation and positive for another, and that is the widest of several such stretches. But to count as hyperbolic it has to be larger in size than ε₂ in both, and no such range is 0.05 eV wide. Within that stretch it comes nearest at 2.76 eV, where ε is −0.99 + 17i along a, 5.4 + 13i along b and −6.1 + 10i along c."]}, "run_times": {"this_property": ["r²SCAN single point with independent-particle optics (8 atoms, 540 k-points, 56 empty bands): 45 min on 4 vCPUs (AMD EPYC)."]}}